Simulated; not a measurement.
{"formula": "Sc2FeGe2", "space_group": "C2/m", "property": "surface energy and work function", "of": {"face": "(2 0 -1)", "termination": "Sc, with Ge at 0.21 Å beneath it as cut"}, "method": {"name": "r²SCAN on a slab", "program": "dft", "known_error": "In our r²SCAN tests on four faces of Fe and Ni, work functions were 0.25 to 1.0 eV too low, and Fe's mean surface energy matched measurement; other magnets' are untested."}, "notes": ["The slab was started in the crystal's magnetic order, and no other was tried at the face.", "The surface stress is rough: in our test on one face of a metal, it went from 0.8 to 1.9 N/m with the mesh and the thickness.", "The moments are sizes, for each element's outermost atoms, however deep those lie. Each is within a sphere whose radius is about 0.4 of its atom's shortest bond, so a change in that bond at the face changes the value by that alone.", "The cut breaks 20.2 Sc–Sc (3.33 to 3.57 Å), 17.3 Sc–Ge (2.92 to 2.98 Å), 5.8 Sc–Fe (3.02 Å) and 2.9 Ge–Ge (2.61 Å) bonds per nm², for the two new faces together.", "The slab is bare and stoichiometric. A learned potential (PET-OMat) chose its cut and starting positions, from which r²SCAN relaxed it. A reconstruction may have been missed, and no other thickness was tried.", "The remaining notes are on the crystal's structure and ground state.", "r²SCAN puts the magnetic metals Cr, Fe and Co too low in energy beside many of their compounds, so one that has been made can seem unstable, most of all where that element is among its competing phases.", "r²SCAN can give a metal moments that are too large, or that the real one lacks, and can choose the wrong order."], "caution": "The crystal's structure or ground state is in some doubt; see the notes after the results.", "structure": {"cell": {"a": 10.109, "b": 4.048, "c": 9.659, "beta": 117.89}, "sites": [["Sc", "4i", 0.0045, 0, 0.3296], ["Sc", "4i", 0.1838, 0, 0.1058], ["Fe", "4i", 0.2784, 0, 0.6371], ["Ge", "4i", 0.3538, 0, 0.4291], ["Ge", "4i", 0.4802, 0, 0.1217]], "relaxed_in": "r²SCAN", "starting_structure": "a calculated one, made by putting other elements into a structure from the Materials Project or the Crystallography Open Database and relaxing it with the learned potential PET-OMat", "slab": {"atoms": 60, "thickness_A": 15.1, "surface_cell": {"a": 8.1, "b": 8.8, "gamma": 103.6}}}, "values": {"surface_energy_J_per_m2": 1.08, "work_function_eV": 3.24, "tensile_surface_stress_averaged_over_directions_N_per_m": 0.8, "outer_atoms_move_out_from_slab_middle_A": {"Sc": -0.18}, "moment_within_spheres_of_topmost_atoms_μB": {"Fe": 2.42}, "their_moment_within_spheres_in_the_crystal_μB": {"Fe": 2.29}}, "ground_state": {"method": "r²SCAN", "program": "dft", "energy_above_hull_meV_per_atom": 38, "magnetic_order": "antiferromagnetic"}, "notes_on_the_results": {"notes": ["The remaining notes are on the crystal's structure and ground state.", "In its magnetic order, a distortion strains the crystal by up to 0.2% and shifts atoms by up to 0.04 Å, which is averaged out in the structure that is given."]}, "run_times": {"this_property": ["The learned potential PET-OMat, first guess at the structure, which DFT may not use (20 atoms): 7 s on 4 vCPUs (AMD EPYC).", "The learned potential PET-OMat, screening and relaxations of candidate slabs, 4 runs: from 52 s (at most 96 atoms, 1 face) to 3.8 min (at most 96 atoms, 12 faces) on 16 vCPUs (AMD EPYC), summing to 7.0 min.", "r²SCAN relaxation in a fixed cell, 3 runs (spin-polarised, cell with vacuum): from 3.4 min (40 atoms, 35 k-points, 6 steps) to 6.1 min (60 atoms, 20 k-points, 6 steps) on 16 vCPUs (Intel Xeon), summing to 14 min.", "r²SCAN single point, 6 runs (spin-polarised): from 2.9 min (20 atoms, 630 k-points) to 7.3 min (60 atoms, 42 k-points, cell with vacuum) on 16 vCPUs (Intel Xeon), summing to 26 min.", "Together these used 13 vCPU-hours.", "These runs were for 3 cuts of its faces together."]}}